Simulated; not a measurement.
{"formula": "CeNi2Sn2", "space_group": "I4/mmm", "property": "orbital make-up of the electronic states", "method": {"name": "r²SCAN, with Löwdin's projections of the states", "program": "our DFT code", "known_error": "In our tests on 61 crystals, our DFT code and VASP agreed within 0.05 eV on a centre and 1 point on a share nine times in ten, but another choice of orbitals often changes a share by 10 to 60% of itself, and typically moves a centre by 0.1 eV, or by 0.3 for an early metal's d and 0.7 for a metal's p."}, "notes": ["Our DFT code projects the states on free atoms' orbitals, made orthogonal by Löwdin's method, and our own script averages over energy, so counts and shares are approximate.", "A shell's centre is the mean energy of the middle 80% of its filled states, over all its element's atoms, and its marks are the means around their 10% and 90% points. Its count includes its share of the bonds, so a formally empty shell has one too.", "Energies are from the Fermi level, and states are counted down to −12 eV, or −17 for Ce 5d, Sn 5s and Sn 5p. A shell may have gaps between its marks, so its centre is a mean and needn't be a level. Weight in a distant band can pull a mark far out, and the centre too.", "Densities of states are of both spins, and are converged to about 5%, except beside narrow peaks and in dips. Those at the Fermi level are averaged over about 0.1 eV, so beside a steep edge they take in its tail.", "The rest of the states lies in shells that aren't named, such as most elements' outer s, or in no orbital, as between the atoms. Most metals' empty p shells aren't projected on, so their neighbours' counts and shares take in part of that weight.", "The d shell of Ce is wide enough to take in part of the neighbours' states, so its weight in the filled states and at the Fermi level can be too high.", "These states are calculated without spin–orbit coupling, which would split Ce 4f and Sn 5p.", "The remaining notes are on the crystal's structure and ground state.", "A real form can lie above another if it is made at high pressure or temperature. DFT can also misrank two forms, as r²SCAN puts rutile above anatase, and hcp Co above bcc.", "r²SCAN leaves the 4f electron of trivalent Ce at the Fermi level, which can make an insulator a metal. A partly filled 4f shell has several states in r²SCAN, and a calculation can end in one that is up to 0.1 eV per atom above the lowest.", "r²SCAN can give a metal moments that are too large, or that the real one lacks, and can choose the wrong order."], "caution": "The crystal's structure or ground state is in some doubt; see the notes after the results.", "structure": {"cell": {"a": 4.441, "c": 10.359}, "sites": [["Ce", "2a", 0, 0, 0], ["Ni", "4d", 0, 0.5, 0.25], ["Sn", "4e", 0, 0, 0.3613]], "relaxed_in": "r²SCAN", "starting_structure": "a calculated one from the Materials Project"}, "values": {"filled_shells": {"Ce 5d": {"electrons_per_atom": 2.2, "centre_eV": -2.2, "lower_mark_eV": -6.9, "upper_mark_eV": -0.2}, "Ce 4f": {"electrons_per_atom": 1.1, "centre_eV": -0.48, "lower_mark_eV": -1.5, "upper_mark_eV": -0.2}, "Ni 3d": {"electrons_per_atom": 8.9, "centre_eV": -1.67, "lower_mark_eV": -2.8, "upper_mark_eV": -0.6}, "Sn 5s": {"electrons_per_atom": 1.4, "centre_eV": -7.85, "lower_mark_eV": -9.3, "upper_mark_eV": -4.0}, "Sn 5p": {"electrons_per_atom": 3.0, "centre_eV": -2.9, "lower_mark_eV": -5.4, "upper_mark_eV": -0.7}}, "states_at_the_fermi_level_per_eV_per_atom": 0.79, "mean_states_per_eV_per_atom_in_ranges_from_the_fermi_level": {"−1.5 to 0 eV": 1.47, "−0.3 to 0 eV": 1.02, "0 to 0.3 eV": 0.67, "0 to 1.5 eV": 1.64}, "shares_at_the_fermi_level_percent": {"Ni 3d": 40, "Ce 5d": 21, "Sn 5p": 19, "Ce 4f": 15, "Sn 5s": 2, "the rest": 4}, "states_at_the_fermi_level_per_eV_per_atom_of_its_element": {"Ce 5d": 0.82, "Ce 4f": 0.58, "Ni 3d": 0.79, "Sn 5s": 0.04, "Sn 5p": 0.37}}, "ground_state": {"method": "r²SCAN", "program": "our DFT code", "energy_above_hull_meV_per_atom": 64, "magnetic_order": "antiferromagnetic"}, "notes_on_the_results": {"notes": ["Within 1.5 eV of the Fermi level the density of states, per eV and atom and averaged over about 0.1 eV, is highest (4.86) at +1.45 eV. Within 1.5 eV of the Fermi level it is lowest (0.52) at −1.10 eV.", "The remaining notes are on the crystal's structure and ground state.", "The crystal lies 64 meV per atom above another structure of this formula, one from OQMD in space group P2_1/m."]}, "run_times": {"this_property": ["Our DFT code, r²SCAN single point with density of states (10 atoms, 256 k-points, 1,575-point k-mesh for the density of states, spin-polarised): 29 s on 16 vCPUs (AMD EPYC)."]}}